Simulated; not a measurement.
{"formula": "Sc3PS2", "space_group": "P-3m1", "property": "electric field gradients and quadrupole couplings", "method": {"name": "r²SCAN", "program": "dft", "known_error": "In our tests on 74 crystals, 83 quadrupole couplings of various elements lay typically 10% from the measured ones, and within 25% four times in five, though small ones can be far off."}, "notes": ["The gradients are for atoms at rest. Vzz is the tensor's principal value of largest size. A coupling is the size of eQVzz/h, for the isotope's tabulated quadrupole moment Q (Stone, IAEA, INDC(NDS)-0833, 2021). A site's number counts its element's sites in the structure's order."], "caution": "Some of these results are doubtful; see the notes after them.", "values": {"sites": {"Sc1": {"Vzz_1e21_V_per_m2": 0.02}, "Sc2": {"Vzz_1e21_V_per_m2": 0.25, "asymmetry": 0.0, "Vzz_axis": "along c", "isotope": "45Sc", "quadrupole_coupling_size_MHz": 1.36, "highest_NQR_line_MHz": 0.29}, "P": {"Vzz_1e21_V_per_m2": 0.35, "asymmetry": 0.0}, "S": {"Vzz_1e21_V_per_m2": -0.34, "asymmetry": 0.0, "isotope": "33S", "quadrupole_coupling_size_MHz": 0.564, "highest_NQR_line_MHz": 0.282}}}, "structure": {"cell": {"a": 3.711, "c": 9.098}, "sites": [["Sc", "1a", 0, 0, 0], ["Sc", "2d", "1/3", "2/3", 0.3386], ["P", "1b", 0, 0, 0.5], ["S", "2d", "1/3", "2/3", 0.8355]], "relaxed_in": "r²SCAN", "starting_structure": "a calculated one from the Open Quantum Materials Database"}, "ground_state": {"method": "r²SCAN", "program": "dft", "energy_above_hull_meV_per_atom": 14, "magnetic_order": "none"}, "notes_on_the_results": {"notes": ["At P and S, a coarser mesh of k-points may change the gradient by up to a quarter, or by 0.04 × 10²¹ V/m² where it is small.", "At Sc1 the asymmetry comes out as 0.00, with Vzz along c, and 45Sc's coupling and highest NQR line as 0.085 and 0.018 MHz. Only Vzz is given as a value, and it shows only that the gradient is near zero, since in a metal so small a one may be mostly the k-mesh's noise.", "The remaining notes are on the crystal's structure and ground state.", "The crystal lies 14 meV per atom above another structure of this formula, one from Alexandria in space group Immm."]}, "run_times": {"this_property": ["r²SCAN single point with electric field gradients (6 atoms, 3,888 k-points): 9 s on 16 vCPUs (AMD EPYC).", "r²SCAN single point with electric field gradients (6 atoms, 2,023 k-points): 18 s on 4 vCPUs (AMD EPYC).", "Together these used 3.6 vCPU-minutes."]}}